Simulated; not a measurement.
{"formula": "YRhTe", "space_group": "F-43m", "property": "Seebeck coefficient against doping and temperature", "of": {"carriers": "electrons"}, "method": {"name": "Boltzmann equation at a constant relaxation time, on r²SCAN's bands with spin–orbit coupling", "program": "The DFT code and BoltzTraP2 26.3.1", "known_error": "In our tests on 18 doped crystals with gaps under 1 eV in r²SCAN, it missed 76 measured coefficients by 24 μV/K in the median, and nine in ten by under 100."}, "notes": ["BoltzTraP2 interpolated the bands from 97 k-points that symmetry leaves distinct, and misses further points near the edges by about 1 meV.", "Each mass is that of one parabolic band with as many electrons and the same conductivity or Seebeck coefficient. Those are of the electrons alone, and count the undoped crystal's own among them.", "While one sign of carrier conducts, the coefficient depends on how the relaxation time changes with energy, and not on its length. The second set of values has scattering in proportion to the density of states, which in doped crystals missed measurements by more, nearly always falling short, and sometimes had the wrong sign.", "Doping only moves the Fermi level in the static crystal's bands, which is crude at 10²¹ per cm³. Phonon drag and polarons are left out, and whether the crystal can be so doped or so heated isn't calculated."], "caution": "Some of these results are doubtful; see the notes after them.", "structure": {"cell": {"a": 6.501}, "sites": [["Y", "4a", 0, 0, 0], ["Rh", "4c", 0.25, 0.25, 0.25], ["Te", "4b", 0.5, 0.5, 0.5]], "relaxed_in": "r²SCAN", "starting_structure": "a calculated one from the Alexandria database"}, "values": {"net_doping_per_cm3": [1e+18, 1e+19, 1e+20, 1e+21], "seebeck_coefficient_microvolt_per_K": {"300 K": [-292, -140, -124, -47], "600 K": [-484, -322, -213, -94], "900 K": [-114, -417, -280, -135]}, "seebeck_coefficient_with_scattering_by_density_of_states_microvolt_per_K": {"300 K": [-205, -51, 4, -6], "600 K": [-323, -146, -35, -21], "900 K": [-77, -220, -88, -36]}, "conductivity_over_relaxation_time_1e18_per_ohm_m_s": {"300 K": [0.11, 0.87, 5.8, 57], "600 K": [0.075, 0.7, 6.0, 52], "900 K": [0.2, 0.62, 5.6, 47]}, "undoped_seebeck_coefficient_microvolt_per_K": {"300 K": 73, "600 K": 89, "900 K": 52}, "undoped_seebeck_coefficient_with_scattering_by_density_of_states_microvolt_per_K": {"300 K": -414, "600 K": -89, "900 K": 32}, "undoped_conductivity_over_relaxation_time_1e18_per_ohm_m_s": {"300 K": 2.6e-05, "600 K": 0.015, "900 K": 0.2}, "undoped_carriers_of_each_sign_per_cm3": {"300 K": 110000000000000.0, "600 K": 8.9e+16, "900 K": 1.4e+18}, "fermi_level_above_the_conduction_band_bottom_eV": {"300 K": [-0.02, 0.06, 0.2, 0.39], "600 K": [-0.13, 0.0, 0.15, 0.37], "900 K": [-0.23, -0.1, 0.09, 0.34]}, "conductivity_mass_in_electron_masses": {"300 K": [0.26, 0.33, 0.48, 0.49], "600 K": [0.38, 0.4, 0.47, 0.54], "900 K": [0.47, 0.47, 0.5, 0.59]}, "seebeck_mass_in_electron_masses": {"300 K": [0.21, 0.26, 1.0, 1.6], "600 K": [0.52, 0.61, 1.2, 1.7], "900 K": [1.0, 1.1, 1.3, 1.7]}, "highest_power_factor_over_relaxation_time_1e10_W_per_m_K2_s": {"300 K": 18, "600 K": 49, "900 K": 86}, "doping_at_that_power_factor_per_cm3": {"300 K": 3e+20, "600 K": 6e+20, "900 K": 1e+21}, "seebeck_coefficient_at_that_power_factor_microvolt_per_K": {"300 K": -95, "600 K": -124, "900 K": -135}, "with_a_coefficient_of_at_least_100_microvolt_per_K": {"highest_power_factor_over_relaxation_time_1e10_W_per_m_K2_s": {"300 K": 18}, "doping_at_that_power_factor_per_cm3": {"300 K": 3e+20}, "seebeck_coefficient_at_that_power_factor_microvolt_per_K": {"300 K": -101}}, "gap_of_these_bands_eV": 0.54}, "ground_state": {"method": "r²SCAN", "program": "dft", "energy_above_hull_meV_per_atom": 0, "magnetic_order": "none"}, "notes_on_the_results": {"notes": ["The undoped crystal's own electrons and holes change the coefficient by 10 μV/K or more up to 10¹⁸ per cm³ at 600 K and up to 10¹⁹ at 900 K, and the second set's often at heavier doping and lower temperature too. Those values hang on the gap, and on giving electrons and holes the same relaxation time. r²SCAN usually makes a gap too narrow. HSE06 gives these bands a gap of 0.79 eV.", "The bands have a gap of 0.54 eV, against a gap of 0.61 eV without spin–orbit coupling.", "Within 0.3 eV of their bottom, the conduction bands have minima at Γ (one valley).", "The undoped values hang on the gap, and the coefficient above all on the assumption that electrons and holes have the same relaxation time. At 300 and 600 K the two sets disagree even in its sign, so the bands alone don't settle it. At 300 and 600 K they hold only for a perfect crystal, since a real one's defects can outnumber so few carriers. At 300 K the coefficient can be tens of μV/K off, since the sums count no state over 18 kT from the Fermi level.", "The highest power factor is sought among the dopings of 10¹⁷ to 10²¹ per cm³ that give the coefficient the carriers' own sign, and leave the Fermi level within 0.5 eV of the gap. At 900 K it is still rising at one of those limits. At 300 K its coefficient is under 100 μV/K in size, so the carriers' own conduction of heat would leave a poor thermoelectric.", "The remaining notes are on the crystal's structure and ground state.", "Without spin–orbit coupling, a narrow gap in r²SCAN of a compound of Sb, Te, Hg or Tl can be too wide as well as too narrow."]}, "run_times": {"this_property": ["r²SCAN+SOC single point with band energies, 4 runs (3 atoms, 7×7×7 k-mesh): from 7 s (bands at 29 k-points) to 19 s (bands at 11 k-points) on 4 vCPUs, summing to 60 s.", "BoltzTraP2, band interpolation and Boltzmann transport (3 atoms, 14 bands, 97 irreducible k-points): 20 s on 4 vCPUs (AMD EPYC).", "BoltzTraP2, band interpolation and search for valleys (3 atoms, 14 bands, 97 irreducible k-points): 22 s on 4 vCPUs (AMD EPYC).", "Together these used 6.8 vCPU-minutes."]}}